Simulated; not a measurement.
{"material": "amorphous SiO₂/largely crystalline HfO₂ with an oxide layer of 75% Mg and 25% Sc", "family": "dipole layers between amorphous silica and largely crystalline hafnia", "design": {"dopant": "Mg", "codopant": "Sc", "share": 25}, "added_cations_1e14_per_cm2": {"Mg": 5.44, "Sc": 1.81}, "method": "Learned potentials made this structure. NEP89 quenched the two films, and PET-MAD relaxed them, and then, with every mass set to 25 u, melted the middle of the stack at 5000 K, held it at 3200 K for 4.5 ps, cooled it to 1400 K in 9 ps and then to 100 K, and relaxed it. r²SCAN at 500 eV (PAW, Γ point, dipole correction) then relaxed it for up to 12 steps, towards 0.12 eV/Å. Atoms tagged 0 stayed where the potentials put them, and those tagged 2 moved as one body. The undoped stacks' and crystalline oxides' values were calculated beforehand in the DFT code, with the same PAW files. A threshold shift is the vacuum step of a blank, which is the same stack with a layer of HfO₂, less this stack's.", "check_against_measurements": "This method missed its check: for six elements, differences between mean shifts were 0.32 V off, where 0.25 was allowed and predicting no change gives 0.44. That supports a large change's direction, and not its size. The other quantities are unchecked. Measured with Sc alone, in other stacks: −0.05 V for a whole film of its oxide, with fixed charge taken out (Adachi et al., ECS Transactions 11(4), 157, 2007).", "limits": "There is no silicon channel, gate metal or fixed charge, and the layer was put at the interface by hand. The potentials have no explicit long-range electrostatics. PET-MAD's energies favour large dipoles more than r²SCAN's do, so it probably exaggerates differences between layers. The slab's free faces can set its gap. The melt's height is fixed by an assumed volume for each oxide, which the added thickness mostly repeats.", "note": "This is one small glass. Its step scatters from glass to glass by 0.6 to 1.2 V, depending on the layer, so only the mean of many is a prediction. A state's shares are as the DFT code divides it among the atoms, and another division would give other shares.", "zero_of_the_shifts": "The blank only adds HfO₂ to HfO₂, which should shift nothing, yet its vacuum step lies 0.26 ± 0.05 V from that of the stack with no layer, for an unknown cause. So the zero of these shifts is unsure by about that much, and those from the blank were mostly more negative than the measured ones.", "threshold_shift_of_all_cells_V": {"mean": -0.385, "standard_error": 0.079, "cells": 128, "mean_from_the_stack_with_no_layer": -0.121}, "r2SCAN": {"vacuum_step_hafnia_less_silica_eV": -0.667, "slab_gap_eV": 3.809, "highest_filled_state_shares": {"Si": 0.0, "O": 0.91, "Hf": 0.07, "Mg": 0.01, "Sc": 0.0}, "lowest_empty_state_shares": {"Si": 0.0, "O": 0.42, "Hf": 0.57, "Mg": 0.0, "Sc": 0.0}, "threshold_shift_V": -0.751, "largest_force_left_eV_per_angstrom": 0.113, "dopants": {"Mg": {"effective_coordination_number": 3.76, "oxygen_bond_angstrom": 2.0, "share_of_its_oxygens_on_Si": 0.5, "share_of_its_oxygens_on_Hf": 0.73}, "Sc": {"effective_coordination_number": 4.48, "oxygen_bond_angstrom": 2.041, "share_of_its_oxygens_on_Si": 0.62, "share_of_its_oxygens_on_Hf": 0.38}}, "Si_O_Si_bridges": 39, "oxygens_on_one_Si": 18, "O_O_bonds": 0}, "structure_from_the_learned_potentials": {"cell_angstrom": [10.5, 10.5, 28.0], "elements": "Si O O Si Si Si Si O O Si Si O Si O O O O O O Si O O Si O O O O Si O Si O Si O O O O O O Si O O O Si O Si O Si Si O Si O Si Si O O Si O O O O O O O Si O Si O O O O O O O O O Hf Hf Hf O O O Hf O Hf O Hf O Hf Hf Hf O O O Hf O O Hf Hf O O Hf Hf O O O Hf O O Hf O O Hf O O O O O Hf Hf O O Hf O O Hf O O Hf Hf O O O O O O O O O O O Hf O O O Mg O O Mg O O O O Sc Sc Mg O O Mg Mg O Mg", "tags": "00011000001101010111011001100101111101110100111110001101111001001010101012121222221222212211211211212121112211121121212211221222211121121121112211111111111111111", "positions_angstrom": [[0.76, 0.581, 5.759], [4.452, 4.374, 7.925], [8.65, 3.185, 6.648], [1.708, 4.049, 15.445], [10.207, 3.821, 10.256], [4.683, 7.5, 6.458], [5.706, 1.906, 5.851], [0.191, 9.733, 6.465], [2.17, 0.05, 5.106], [8.631, 1.666, 6.059], [6.694, 6.499, 10.512], [5.605, 5.336, 10.3], [9.533, 9.768, 7.608], [9.442, 1.58, 12.775], [4.379, 6.017, 5.845], [10.139, 9.822, 13.825], [1.183, 1.844, 6.684], [1.094, 2.75, 10.608], [8.945, 3.064, 10.86], [9.116, 0.481, 14.035], [5.341, 3.475, 5.586], [5.65, 10.119, 9.214], [8.296, 2.716, 12.305], [3.704, 10.429, 7.361], [3.813, 7.754, 7.814], [1.505, 8.001, 9.065], [10.492, 5.159, 11.108], [9.352, 4.511, 7.251], [2.787, 3.875, 5.948], [10.113, 6.342, 15.768], [4.206, 8.718, 5.468], [6.129, 4.738, 18.197], [10.217, 9.844, 9.102], [6.859, 2.071, 12.104], [7.564, 0.092, 13.982], [4.347, 10.314, 14.265], [7.197, 1.58, 5.308], [6.153, 7.964, 10.95], [4.267, 4.876, 9.504], [2.819, 7.945, 13.561], [8.646, 0.603, 7.301], [3.645, 3.693, 10.422], [1.56, 3.396, 6.895], [2.054, 3.38, 8.44], [3.042, 7.629, 9.211], [3.187, 4.759, 15.408], [9.542, 6.445, 11.486], [2.601, 2.665, 9.756], [3.742, 8.649, 10.314], [7.62, 7.162, 7.607], [9.89, 1.242, 5.065], [4.726, 0.668, 8.391], [5.265, 9.244, 10.535], [1.654, 2.825, 14.391], [8.622, 8.436, 7.604], [0.416, 8.708, 10.073], [7.301, 6.729, 9.075], [3.561, 1.368, 9.419], [1.423, 3.34, 16.923], [9.582, 4.357, 8.848], [0.354, 4.46, 6.616], [9.741, 7.599, 10.372], [4.675, 0.869, 5.131], [4.265, 4.461, 6.3], [5.113, 10.202, 11.805], [3.661, 10.243, 5.736], [3.21, 6.09, 9.642], [8.454, 5.859, 7.022], [9.848, 6.89, 12.963], [5.608, 1.663, 7.468], [8.336, 3.889, 13.409], [6.298, 7.531, 6.72], [10.291, 6.648, 17.384], [6.475, 1.546, 22.932], [2.036, 8.846, 18.548], [5.037, 1.545, 21.407], [5.148, 3.757, 14.968], [10.293, 5.04, 21.402], [6.149, 10.294, 21.12], [8.92, 5.039, 22.871], [3.624, 6.8, 20.927], [10.287, 1.544, 21.404], [10.329, 2.055, 19.092], [5.035, 8.546, 21.412], [3.622, 10.298, 20.924], [7.622, 10.293, 22.504], [8.882, 3.285, 20.919], [3.116, 7.245, 18.943], [7.625, 6.793, 22.505], [7.626, 3.29, 22.502], [2.174, 0.61, 13.154], [10.176, 4.813, 19.35], [3.664, 8.55, 22.884], [8.962, 6.711, 18.829], [5.612, 4.991, 16.697], [8.875, 6.795, 20.92], [3.327, 0.034, 18.808], [5.843, 1.386, 17.394], [1.223, 8.545, 22.932], [6.921, 10.176, 17.177], [2.372, 6.795, 22.509], [8.522, 3.176, 18.839], [6.158, 3.293, 21.111], [6.473, 3.17, 18.216], [4.212, 2.312, 16.355], [1.494, 3.514, 18.985], [0.909, 3.292, 21.111], [6.481, 5.041, 22.932], [3.067, 1.165, 14.993], [4.465, 2.372, 13.696], [3.929, 7.148, 17.16], [2.374, 3.292, 22.506], [9.266, 3.199, 17.047], [6.636, 2.448, 15.422], [0.902, 6.794, 21.118], [4.669, 8.574, 19.284], [0.9, 10.296, 21.118], [8.349, 9.9, 18.693], [2.37, 10.296, 22.508], [8.916, 8.545, 22.875], [5.784, 7.968, 15.36], [5.859, 0.887, 13.395], [3.665, 1.545, 22.881], [3.631, 3.291, 20.923], [5.649, 8.529, 17.137], [6.15, 6.796, 21.121], [1.229, 5.042, 22.932], [10.286, 8.545, 21.404], [5.042, 5.042, 21.408], [4.387, 10.247, 17.115], [7.456, 7.984, 18.295], [9.857, 8.487, 19.334], [8.872, 10.295, 20.918], [4.983, 5.237, 19.198], [2.298, 1.705, 18.87], [6.476, 8.544, 22.935], [1.665, 0.478, 16.256], [4.965, 1.216, 19.23], [1.223, 1.548, 22.933], [7.792, 1.3, 18.865], [0.092, 1.493, 16.966], [2.397, 5.289, 18.653], [3.669, 5.044, 22.877], [8.916, 1.54, 22.877], [8.459, 3.298, 15.314], [7.616, 5.195, 18.675], [0.575, 5.144, 15.198], [7.592, 5.763, 13.779], [0.336, 7.761, 15.389], [7.887, 6.075, 11.545], [9.468, 1.483, 15.27], [1.156, 9.092, 11.444], [0.711, 8.26, 13.495], [3.181, 9.569, 12.56], [4.366, 6.944, 14.543], [8.619, 5.881, 15.424], [9.815, 10.206, 17.422], [0.568, 8.687, 17.197], [3.736, 5.19, 17.225], [5.637, 5.399, 13.94], [0.92, 1.969, 12.739]]}, "structure_after_r2SCAN": {"cell_angstrom": [10.5, 10.5, 28.0], "elements": "Si O O Si Si Si Si O O Si Si O Si O O O O O O Si O O Si O O O O Si O Si O Si O O O O O O Si O O O Si O Si O Si Si O Si O Si Si O O Si O O O O O O O Si O Si O O O O O O O O O Hf Hf Hf O O O Hf O Hf O Hf O Hf Hf Hf O O O Hf O O Hf Hf O O Hf Hf O O O Hf O O Hf O O Hf O O O O O Hf Hf O O Hf O O Hf O O Hf Hf O O O O O O O O O O O Hf O O O Mg O O Mg O O O O Sc Sc Mg O O Mg Mg O Mg", "tags": "00011000001101010111011001100101111101110100111110001101111001001010101012121222221222212211211211212121112211121121212211221222211121121121112211111111111111111", "positions_angstrom": [[0.76, 0.581, 5.759], [4.452, 4.374, 7.925], [8.65, 3.185, 6.648], [1.088, 3.718, 15.465], [10.121, 3.659, 10.239], [4.683, 7.5, 6.458], [5.706, 1.906, 5.851], [0.191, 9.733, 6.465], [2.17, 0.05, 5.106], [8.631, 1.666, 6.059], [6.606, 6.566, 10.489], [5.479, 5.431, 10.309], [9.533, 9.768, 7.608], [9.085, 1.212, 12.701], [4.379, 6.017, 5.845], [9.605, 9.568, 14.14], [1.183, 1.844, 6.684], [1.038, 2.656, 10.533], [8.894, 2.739, 10.705], [8.634, 0.295, 14.08], [5.341, 3.475, 5.586], [5.591, 10.105, 9.249], [8.079, 2.425, 12.09], [3.704, 10.429, 7.361], [3.813, 7.754, 7.814], [1.447, 8.014, 9.03], [10.282, 4.952, 11.183], [9.352, 4.511, 7.251], [2.787, 3.875, 5.948], [9.549, 6.124, 15.567], [4.206, 8.718, 5.468], [5.335, 4.619, 18.132], [10.143, 9.815, 9.121], [6.608, 1.847, 11.875], [7.08, -0.012, 14.024], [4.109, 10.232, 14.283], [7.197, 1.58, 5.308], [6.109, 8.03, 10.96], [4.186, 4.87, 9.493], [2.578, 7.77, 13.484], [8.646, 0.603, 7.301], [3.604, 3.677, 10.422], [1.56, 3.396, 6.895], [2.054, 3.38, 8.44], [2.972, 7.593, 9.17], [2.503, 4.509, 15.376], [9.463, 6.338, 11.458], [2.558, 2.639, 9.757], [3.667, 8.552, 10.309], [7.62, 7.162, 7.607], [9.89, 1.242, 5.065], [4.726, 0.668, 8.391], [5.131, 9.261, 10.568], [1.161, 2.407, 14.534], [8.622, 8.436, 7.604], [0.317, 8.632, 10.053], [7.23, 6.738, 9.058], [3.543, 1.365, 9.4], [0.785, 3.101, 16.981], [9.582, 4.357, 8.848], [0.354, 4.46, 6.616], [9.715, 7.428, 10.276], [4.675, 0.869, 5.131], [4.265, 4.461, 6.3], [4.837, 10.2, 11.815], [3.661, 10.243, 5.736], [3.066, 6.034, 9.55], [8.454, 5.859, 7.022], [9.862, 6.869, 12.868], [5.608, 1.663, 7.468], [8.117, 3.668, 13.109], [6.298, 7.531, 6.72], [9.337, 6.56, 17.161], [5.516, 1.406, 22.896], [1.131, 8.636, 18.492], [4.077, 1.404, 21.371], [4.525, 3.644, 14.842], [9.333, 4.9, 21.366], [5.19, 10.153, 21.084], [7.96, 4.899, 22.835], [2.664, 6.66, 20.891], [9.328, 1.404, 21.368], [9.474, 1.912, 19.073], [4.075, 8.406, 21.376], [2.662, 10.158, 20.888], [6.663, 10.153, 22.468], [7.922, 3.144, 20.883], [2.269, 7.09, 18.881], [6.666, 6.652, 22.469], [6.666, 3.149, 22.466], [1.638, -0.011, 13.58], [9.332, 4.685, 19.291], [2.704, 8.41, 22.848], [8.181, 6.581, 18.749], [4.866, 4.869, 16.615], [7.916, 6.654, 20.884], [2.348, -0.162, 18.668], [5.084, 1.187, 17.635], [0.264, 8.405, 22.896], [6.12, 10.015, 17.192], [1.413, 6.654, 22.473], [7.733, 3.07, 18.754], [5.199, 3.153, 21.075], [5.69, 3.05, 18.169], [3.8, 2.154, 16.322], [0.716, 3.384, 19.048], [-0.051, 3.152, 21.076], [5.521, 4.9, 22.896], [2.685, 0.779, 15.238], [3.793, 2.207, 13.658], [3.155, 7.012, 17.139], [1.415, 3.152, 22.47], [8.512, 3.022, 16.986], [6.188, 2.558, 14.795], [-0.058, 6.654, 21.082], [3.749, 8.48, 19.241], [-0.06, 10.155, 21.082], [7.57, 9.751, 18.639], [1.411, 10.155, 22.472], [7.956, 8.404, 22.839], [5.209, 7.75, 15.432], [5.511, 1.029, 13.403], [2.706, 1.405, 22.845], [2.671, 3.151, 20.887], [4.88, 8.351, 17.14], [5.191, 6.655, 21.085], [0.269, 4.902, 22.896], [9.327, 8.405, 21.368], [4.082, 4.902, 21.372], [3.575, 10.127, 17.012], [6.634, 7.839, 18.298], [9.003, 8.344, 19.311], [7.912, 10.155, 20.882], [4.155, 5.079, 19.118], [1.401, 1.528, 18.958], [5.516, 8.403, 22.899], [1.103, 0.213, 16.57], [4.003, 1.042, 19.236], [0.263, 1.408, 22.897], [6.947, 1.159, 18.846], [-0.574, 1.337, 17.025], [1.575, 5.144, 18.59], [2.71, 4.903, 22.841], [7.956, 1.399, 22.841], [8.109, 3.312, 15.099], [6.819, 5.081, 18.592], [-0.144, 4.717, 15.216], [7.065, 5.367, 13.434], [0.08, 7.381, 15.322], [7.768, 6.061, 11.524], [9.04, 1.421, 15.194], [0.957, 9.089, 11.446], [0.506, 8.311, 13.552], [3.026, 9.43, 12.651], [3.977, 6.75, 14.403], [8.101, 5.702, 15.01], [9.036, 10.069, 17.351], [-0.148, 8.602, 16.929], [2.972, 5.066, 17.163], [5.099, 5.22, 13.76], [0.548, 1.437, 12.962]]}, "run_times": ["melt and quench of 2 cells with the learned potential PET-MAD, 64 runs (161 atoms): 1,972 to 5,791 s each on 4 vCPUs (AMD EPYC, Intel Xeon).", "r²SCAN relaxation, 128 runs (161 atoms): 85 to 767 s each on 16 vCPUs (AMD EPYC, Intel Xeon).", "HSE06 single point, 4 runs (161 atoms): 411 to 1,130 s each on 16 vCPUs (AMD EPYC, Intel Xeon)."]}